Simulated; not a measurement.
{"material": "amorphous Sb₁₆Ge₉Se₇₅", "nominal_atomic_percent": {"Ge": 9.0, "Sb": 16.0, "Se": 75.0}, "how_its_cells_were_made": "A learned potential (a NEP) cooled 6 melts of about 100 atoms (starting temperature 1200 K) at 0.7 K/ps, under 0.3 GPa, and another, PET-MAD, annealed them. VASP, in r²SCAN+rVV10 without spin, then relaxed each glass's atoms and volume at 0 K. The melts were cooled under a load, which was chosen to bring six trial glasses near their measured densities. So fast a quench leaves more disorder than a real glass has, and the composition may really crystallise or unmix.", "cells": 6, "density": {"method": "The volume that VASP's r²SCAN+rVV10 gave after the learned potential's quench.", "known_error": "It was about 4% under the measured density in 32 chalcogenide glasses and films.", "g_per_cm3": 4.66}, "thermal_conductivity": {"method": "Calculated by the harmonic theory of Allen and Feldman, in r²SCAN+rVV10 without spin, by our plane-wave PAW DFT code. That relaxed each cell's atoms again at its volume, to 0.003 eV/Å, and found its force constants by perturbation theory, at 300 eV and Γ. They were interpolated to 4×4×4 wavevectors, with the long-ranged forces of the Born charges. Those forces are left out in cells 2, 3, 5 and 6, where the filled and empty levels at that k-point, which may be a defect's, lie within 0.5 eV, and the levels there are smeared by 0.05 eV. A mode's diffusivity sums its couplings to the others by the heat flux, and we gave that sum's delta function a Gaussian's standard deviation of 0.35 to 0.36 meV, which is four spacings of the lower half of the modes. The modes have Bose–Einstein statistics, and the structure is frozen at every temperature. Anharmonicity, the long free paths of sound waves, any electrons' heat and a film's interfaces are left out.", "known_error": "It usually reads low, and it failed its check on changes. For about 35 chalcogenide glasses and films at room temperature, it gave a median of about 0.75 of the measured value, and 0.6 to 1.15 for eight in ten. Most bulk selenides read about 0.7, as did Ge₂Sb₂Te₅, the best-measured film, while one laboratory's films and two Te-rich glasses mostly read high. It followed the changes among bulk Ge–Ga–Se glasses, but among like tellurides it did worse than assuming none. Other temperatures are unchecked, and many such glasses soften or crystallise below 600 K.", "numerical_tests": "In tests on about ten chalcogenide cells, another k-point moved the value at 300 K by up to 4%, and the recommended 500 eV by about 1% at most. Leaving out the Born charges' forces lowered it by 2 to 6%. VASP's force constants, with our own sum, gave 7% more in one cell. Twice the atoms moved GeSe₂'s by −1 ± 3%.", "cautions": ["Some of these results are doubtful; see the notes after them."], "at_300_k_w_per_m_k": 0.136, "its_standard_error_over_the_cells": 0.003, "by_cell_at_300_k_w_per_m_k": {"1": 0.146, "2": 0.133, "3": 0.127, "4": 0.135, "5": 0.134, "6": 0.143}, "thermal_diffusivity_at_300_k_mm2_per_s": 0.105, "by_temperature_w_per_m_k": {"100 K": 0.126, "150 K": 0.132, "200 K": 0.134, "250 K": 0.136, "300 K": 0.136, "400 K": 0.137, "500 K": 0.137, "600 K": 0.137}, "notes_on_the_results": {"cautions": ["In cell 6, some interpolated modes away from Γ are imaginary, and are left out."]}}, "minimum_thermal_conductivity": {"method": "Cahill and Pohl's formula, for comparison, with the speeds of sound from Voigt's averages of VASP's r²SCAN+rVV10 elastic constants. For those a learned potential proposed how the ions follow a strain.", "known_error": "It reads high. For about 35 chalcogenides, the value at 300 K was a median 1.3 times the measured one, and 1.1 to 2.1 for eight in ten. Such cells' Young's moduli average about 14% under the measured ones, so the speeds are probably a little low.", "longitudinal_and_transverse_speeds_km_per_s": [2.16, 1.16], "at_300_k_w_per_m_k": 0.25, "at_high_temperature_w_per_m_k": 0.26}, "thermodynamics": {"method": "Our harmonic sums over the same r²SCAN+rVV10 modes of our DFT code, at constant volume.", "known_error": "They weren't checked against measurements. They leave out anharmonicity, expansion, the glass transition and the configurational entropy.", "heat_capacity_j_per_g_k": {"100 K": 0.213, "150 K": 0.248, "200 K": 0.265, "250 K": 0.274, "300 K": 0.28, "400 K": 0.285, "500 K": 0.288, "600 K": 0.289}, "vibrational_entropy_at_300_k_j_per_k_and_mole_of_atoms": 43.5, "zero_point_energy_mev_per_atom": 24.5}, "vibrations": {"method": "Our sums over the same harmonic r²SCAN+rVV10 modes and Allen–Feldman diffusivities of our DFT code, with the cells pooled. A participation ratio is 1 where all atoms share a mode's energy equally.", "known_error": "They weren't checked against measurements. In four cells of various glasses, VASP's wavenumbers agreed within about 5 cm⁻¹ (root mean square). So small a cell describes the lowest band poorly, and overstates a localised mode's participation ratio.", "columns": ["per cent of the modes", "their mean diffusivity in mm²/s", "per cent of the conductivity at 300 K", "their mean participation ratio at Γ", "per cent of the infrared intensity at Γ, by the Born charges of cells 1 and 4"], "by_wavenumber_per_cm": {"0 to 20": [3.3, 0.428, 14.2, 0.42, 0.3], "20 to 40": [9.9, 0.263, 25.9, 0.49, 1.7], "40 to 60": [11.9, 0.185, 21.9, 0.47, 4.2], "60 to 80": [11.3, 0.132, 14.8, 0.44, 5.3], "80 to 100": [10.6, 0.096, 10.0, 0.4, 6.0], "100 to 120": [8.6, 0.067, 5.6, 0.32, 6.0], "120 to 140": [5.5, 0.037, 1.9, 0.19, 6.4], "140 to 160": [1.9, 0.016, 0.3, 0.08, 5.7], "160 to 180": [3.2, 0.024, 0.7, 0.09, 11.6], "180 to 200": [7.2, 0.025, 1.7, 0.15, 15.0], "200 to 220": [6.4, 0.02, 1.1, 0.13, 8.8], "220 to 240": [4.5, 0.011, 0.4, 0.08, 4.4], "240 to 260": [5.3, 0.013, 0.6, 0.08, 6.3], "260 to 280": [5.4, 0.009, 0.4, 0.07, 6.5], "280 to 300": [3.7, 0.008, 0.3, 0.05, 8.8], "300 to 320": [1.3, 0.004, 0.0, 0.04, 2.8], "320 to 340": [0.1, 0.0, 0.0, 0.03, 0.1]}}, "run_times": ["r²SCAN+rVV10 relaxation, perturbation theory with a field and Allen–Feldman sums in our DFT code, 2 runs (100 atoms): 1,085 to 1,277 s each on 16 vCPUs (AMD EPYC).", "r²SCAN+rVV10 relaxation, perturbation theory and Allen–Feldman sums in our DFT code, 4 runs (100 atoms): 1,039 to 1,389 s each on 16 vCPUs (AMD EPYC)."]}